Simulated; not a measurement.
{"formula": "LuAu2", "space_group": "I4/mmm", "property": "phonon spectrum", "method": {"name": "harmonic phonons by finite displacements in r²SCAN", "program": "The DFT code for the forces and phonopy 4.13 for the interpolation, with our own scripts for the force constants and sums", "known_error": "In our tests on crystals that r²SCAN makes metals without moments, the entropy at 298 K was typically 2% from the measured one and at worst 13% too low (13 crystals), the highest optical frequency at Γ, without any longitudinal shift, typically 4% and at worst 14% (14), and the zone's boundary wasn't tested."}, "notes": ["The force constants are from frozen waves at 13 distinct wavevectors, on a superlattice that is at least 14 Å across.", "The electrons are smeared by 0.15 eV, which weakens any anomaly that comes from the Fermi surface.", "The sums over the modes are given whether or not the crystal survives to each temperature, and leave out anharmonicity, thermal expansion and the electrons' part.", "The k-points can move a metal's low modes far: in our tests a denser mesh raised one by half in one metal, and made a large imaginary one real in another.", "An instability that the Fermi surface causes between the calculated wavevectors could be missed, as could a weak one to a uniform strain.", "The Debye temperature is that of a Debye spectrum with the same mean frequency, and can lie far from the usual one, which rests on the sound waves.", "The dispersion's lines are in the reciprocal axes of the conventional cell, and run from Γ up to the wave that doubles the primitive cell. A point with * is interpolated, which is least sure for the lowest branches, and can make a real mode imaginary.", "Wavevectors q are in the reciprocal axes of the conventional cell.", "The values leave out spin–orbit coupling."], "values": {"has_imaginary_modes": false, "highest_frequency_cm-1": 148, "optical_frequencies_at_gamma_cm-1": [82, 82, 112, 112, 120, 130], "frequencies_at_zone_boundary_cm-1": {"q = (1/2, 1/2, 0)": [41, 65, 67, 72, 88, 112, 117, 129, 137], "q = (0, 0, 1)": [54, 54, 65, 65, 86, 110, 112, 112, 124], "q = (1/2, 0, 1/2)": [61, 67, 72, 72, 85, 97, 97, 131, 147]}, "dispersion_cm-1": {"(ζ, 0, 0)": {"ζ = 0": [0, 0, 0, 82, 82, 112, 112, 120, 130], "ζ = 1/4*": [37, 48, 62, 78, 79, 102, 106, 129, 138], "ζ = 1/2": [62, 68, 70, 71, 77, 98, 104, 129, 148], "ζ = 3/4*": [59, 61, 63, 64, 84, 107, 108, 127, 132], "ζ = 1": [54, 54, 65, 65, 86, 110, 112, 112, 124]}, "(ζ, ζ, 0)": {"ζ = 0": [0, 0, 0, 82, 82, 112, 112, 120, 130], "ζ = 1/8*": [19, 26, 55, 77, 85, 102, 115, 128, 129], "ζ = 1/4": [33, 47, 68, 77, 90, 103, 121, 125, 133], "ζ = 3/8*": [39, 59, 66, 71, 89, 114, 121, 126, 134], "ζ = 1/2": [41, 65, 67, 72, 88, 112, 117, 129, 137]}, "(0, 0, ζ)": {"ζ = 0": [0, 0, 0, 82, 82, 112, 112, 120, 130], "ζ = 1/4*": [16, 16, 35, 81, 81, 112, 112, 115, 134], "ζ = 1/2": [31, 31, 66, 77, 77, 107, 112, 112, 137], "ζ = 3/4*": [45, 45, 71, 71, 85, 102, 112, 112, 132], "ζ = 1": [54, 54, 65, 65, 86, 110, 112, 112, 124]}}, "density_of_states": {"bin_width_cm-1": 10, "percent_of_modes": [0, 0, 1, 2, 4, 9, 13, 17, 10, 7, 7, 6, 13, 8, 4]}, "mean_frequency_cm-1": 90, "mean_frequency_by_element_cm-1": {"Lu": 110, "Au": 81}, "debye_temperature_of_the_mean_frequency_K": 173, "widest_gap_cm-1": 0, "zero_point_energy_meV_per_atom": 16.8, "vibrational_free_energy_meV_per_atom": {"50 K": 15, "100 K": 7, "200 K": -24, "298 K": -68, "600 K": -247, "1000 K": -543}, "vibrational_entropy_J_per_K_mol_atoms": {"50 K": 8.9, "100 K": 21.8, "200 K": 37.7, "298 K": 47.4, "600 K": 64.7, "1000 K": 77.4}, "isochoric_heat_capacity_J_per_K_mol_atoms": {"50 K": 14.8, "100 K": 21.5, "200 K": 24.0, "298 K": 24.5, "600 K": 24.8, "1000 K": 24.9}, "isochoric_specific_heat_at_298_K_J_per_g_K": 0.129, "mean_on_site_force_constant_N_per_m": {"Lu": 133, "Au": 83}, "rms_displacement_along_one_axis_at_298_K_Å": {"Lu": 0.076, "Au": 0.091}, "rms_displacement_along_one_axis_at_0_K_Å": {"Lu": 0.032, "Au": 0.034}, "rms_displacement_by_axis_at_298_K_Å": {"Lu": {"c": 0.075, "perpendicular to c": 0.076}, "Au": {"c": 0.078, "perpendicular to c": 0.096}}}, "structure": {"cell": {"a": 3.652, "c": 8.906}, "sites": [["Lu", "2a", 0, 0, 0], ["Au", "4e", 0, 0, 0.3356]], "relaxed_in": "r²SCAN", "starting_structure": "a calculated one from the Materials Project"}, "ground_state": {"method": "r²SCAN", "program": "dft", "energy_above_hull_meV_per_atom": 0, "magnetic_order": "none"}, "notes_on_the_results": {"notes": ["The zone's boundary is listed only where a wave doubles the cell. The softest mode there has 85% of its kinetic energy on Au and 15% on Lu, and moves the atoms mostly perpendicular to c. Au moves furthest.", "The spectrum has no gap wider than 6 cm⁻¹."]}, "run_times": {"this_property": ["r²SCAN single point (3 atoms, 2,304 k-points): 21 s on 4 vCPUs (Intel Xeon).", "r²SCAN single point, 36 runs: from 10 s (3 atoms, 2,304 k-points) to 2.6 min (12 atoms, 576 k-points) on 16 vCPUs, summing to 40 min.", "phonopy, phonon spectrum and thermal properties from given force constants (3 atoms): 2 s on 4 vCPUs (AMD EPYC).", "phonopy, phonon density of states from given force constants (3 atoms): 1 s on 4 vCPUs (AMD EPYC).", "phonopy, phonon dispersion from given force constants (3 atoms): 2 s on 4 vCPUs (AMD EPYC).", "Together these used 11 vCPU-hours."]}}